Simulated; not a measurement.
{"material": "amorphous Si₇₅H₂₀C₅ at 2.280 g/cm³", "nominal_atomic_percent": {"C": 5.0, "H": 20.0, "Si": 75.0}, "how_its_cells_were_made": "Learned potentials (NEPs) cooled 6 melts of about 120 atoms (starting temperature 2000 to 2400 K) at 4.4 to 300 K/ps, at the stated density. Of several coolings of each, the amorphous one of lowest energy was annealed by the learned potential PET-MAD. The amorphous ones were 6 from NEP89. VASP, in r²SCAN+rVV10 without spin, then relaxed each glass's atoms at 0 K. Springs hindered gas molecules from forming while it was hot. The density is an input. So fast a quench leaves far more dangling bonds than a real film has, and the composition may really crystallise or unmix.", "caution": "Some of these results are doubtful; see the notes after them.", "remarks": ["Some of these results are doubtful; see the notes after them."], "cell": "Number 4 of 6. One cell's values scatter about the glass's.", "atoms_in_the_cell": {"C": 6, "H": 24, "Si": 90}, "structure": {"method": "A learned potential's quench, last relaxed in r²SCAN+rVV10 by our DFT code.", "cubic_cell_side_angstrom": 12.409, "positions_angstrom": {"C": [[0.73, 6.92, 5.17], [0.39, 3.81, 6.49], [11.74, 12.33, 9.97], [0.12, 4.57, 10.56], [12.01, 0.96, 7.52], [11.85, 4.89, 2.87]], "H": [[1.03, 7.08, 4.13], [11.6, 9.17, 4.12], [12.39, 4.04, 5.51], [0.74, 9.52, 2.37], [1.8, 7.94, 7.35], [4.56, 8.01, 6.67], [3.72, 7.49, 3.3], [11.81, 4.16, 2.07], [3.19, 5.75, 7.03], [0.39, 5.85, 8.15], [10.73, 5.3, 6.39], [0.03, 4.63, 11.65], [2.84, 8.36, 5.31], [1.24, 4.46, 6.67], [11.14, 4.59, 3.65], [1.56, 6.48, 5.72], [12.04, 4.05, 7.24], [0.68, 5.45, 10.25], [10.81, 2.65, 5.66], [0.48, 7.88, 5.61], [12.28, 6.26, 5.21], [0.44, 4.87, 3.3], [1.73, 3.84, 4.15], [11.52, 4.59, 10.14]], "Si": [[9.49, 7.96, 5.98], [12.25, 12.03, 11.71], [9.4, 2.37, 9.14], [6.52, 10.65, 0.4], [6.77, 0.49, 0.66], [5.51, 12.02, 4.46], [3.96, 8.1, 11.55], [9.41, 5.82, 6.84], [2.49, 12.04, 2.0], [12.17, 10.45, 6.88], [3.76, 1.53, 1.37], [5.23, 3.54, 11.33], [1.77, 8.64, 12.19], [10.44, 2.37, 0.58], [11.91, 6.85, 8.79], [2.72, 12.17, 8.82], [5.93, 7.46, 6.88], [5.38, 5.64, 1.68], [11.49, 6.6, 2.17], [12.41, 10.25, 3.43], [10.14, 11.57, 9.31], [8.45, 0.49, 10.13], [4.48, 2.67, 3.37], [3.62, 6.76, 9.72], [6.57, 4.46, 9.62], [1.26, 6.96, 1.31], [5.96, 10.89, 8.24], [10.14, 7.74, 3.75], [6.49, 6.3, 3.55], [1.85, 10.99, 12.4], [1.15, 1.41, 2.87], [7.88, 4.28, 6.12], [8.82, 11.53, 3.66], [7.04, 0.49, 2.94], [2.25, 5.04, 0.45], [11.61, 1.67, 9.2], [8.56, 3.82, 3.98], [8.65, 9.32, 2.91], [6.02, 5.52, 5.66], [6.65, 8.97, 9.45], [0.44, 11.92, 8.52], [3.24, 6.25, 2.58], [6.19, 0.47, 9.56], [10.84, 11.72, 2.59], [3.92, 4.78, 6.15], [11.24, 1.56, 2.67], [4.12, 1.3, 5.23], [0.48, 8.52, 10.15], [10.34, 11.23, 0.41], [8.04, 7.63, 12.26], [1.22, 11.04, 5.21], [3.92, 10.69, 3.35], [10.64, 12.15, 7.06], [8.72, 5.95, 3.14], [5.7, 7.59, 0.58], [6.66, 8.56, 3.73], [3.7, 10.35, 7.66], [6.63, 3.82, 0.82], [8.95, 4.14, 0.13], [7.38, 9.0, 5.89], [8.63, 9.68, 0.64], [5.0, 1.18, 11.63], [4.25, 2.71, 7.13], [0.96, 2.92, 10.14], [2.46, 2.05, 8.42], [9.47, 6.2, 0.96], [6.21, 2.47, 8.29], [1.83, 0.89, 5.02], [3.14, 9.81, 5.39], [3.2, 4.66, 10.86], [3.59, 11.74, 10.94], [8.81, 4.3, 10.22], [5.4, 9.46, 2.06], [6.77, 2.8, 2.93], [6.98, 11.28, 6.16], [3.08, 4.43, 4.03], [1.86, 2.84, 1.16], [0.25, 1.91, 12.15], [5.19, 9.99, 11.02], [9.67, 6.14, 9.13], [0.84, 2.02, 6.74], [10.01, 2.12, 4.53], [8.73, 8.07, 10.08], [8.18, 2.25, 7.16], [2.36, 8.49, 8.61], [11.08, 8.58, 7.53], [5.83, 6.71, 9.06], [10.63, 9.38, 9.72], [9.0, 0.66, 12.36], [8.84, 0.36, 5.75]]}}, "density": {"method": "It's an input.", "g_per_cm3": 2.28}, "pressure": {"method": "The static pressure at that density, in r²SCAN+rVV10 by our DFT code.", "known_error": "It was within 1.5 GPa of VASP's in 19 films. It depends on the quench, and isn't a prediction of a deposited film's stress.", "gpa": 3.9}, "thermal_conductivity": {"method": "Calculated by the harmonic theory of Allen and Feldman, in r²SCAN+rVV10 without spin, by our plane-wave PAW DFT code. That relaxed the cell's atoms again at its volume, to 0.003 eV/Å, and found its force constants by perturbation theory, at 500 eV and the k-point (¼, ¼, ¼). They were interpolated to 4×4×4 wavevectors. The long-ranged forces of the Born charges are left out in this cell, where the filled and empty levels at that k-point, which may be a defect's, lie within 0.5 eV, and the levels there are smeared by 0.05 eV. A mode's diffusivity sums its couplings to the others by the heat flux, and we gave that sum's delta function a Gaussian's standard deviation of 1.1 meV, which is four spacings of the lower half of the modes. The modes have Bose–Einstein statistics, and the structure is frozen at every temperature. Anharmonicity, the long free paths of sound waves, any electrons' heat and a film's interfaces are left out.", "known_error": "It failed its check, and can read far too low. For 17 films of silicon nitride, silicon and carbon at room temperature, it gave a median 0.7 of the measured value, and 0.4 to 1.0 for eight in ten. It told them apart no better than one constant does. Hydrogenated silicon came out at a third of the measured value, and a bulk diamond-like carbon at under a tenth. Three carbon films read 0.8 to 1.5 at room temperature, and 0.4 to 0.9 at 100 K.", "cautions": ["Some of these results are doubtful; see the notes after them."], "at_300_k_w_per_m_k": 0.656, "along_x_y_and_z_at_300_k_w_per_m_k": [0.68, 0.651, 0.636], "by_temperature_w_per_m_k": {"100 K": 0.397, "150 K": 0.518, "200 K": 0.588, "250 K": 0.629, "300 K": 0.656, "400 K": 0.685, "500 K": 0.7, "600 K": 0.709}, "notes_on_the_results": {"cautions": ["In this cell, halving or doubling the Gaussian changes the value at 100 K by 13%."]}}, "notes_on_the_results": {"caution": ["Some or all of this glass's cells have partly unmixed, into domains about as wide as a cell. So the values can depend on the cell's size, and needn't be a uniform glass's."], "remarks": ["The cells together hold free molecules, which a real film might lose: 5 CH4."]}, "run_times": ["r²SCAN+rVV10 relaxation, perturbation theory and Allen–Feldman sums in our DFT code (120 atoms): 1,658 s on 16 vCPUs (AMD EPYC)."]}